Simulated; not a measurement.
{"formula": "ZnS", "space_group": "P6_3mc", "property": "second-order optical susceptibility", "method": {"name": "r²SCAN perturbation theory to third order, for the electrons at low frequency with the ions held", "program": "The DFT code, with our own scripts for the figures over directions", "known_error": "The error of these figures isn't known, since our tests against measurement counted no such run."}, "notes": ["The response has local fields but no excitons, and keeps r²SCAN's own gap, which is about 2.8 eV on its k-mesh, though a mesh can miss the band edges.", "The remaining notes are on the crystal's structure and ground state.", "The gap in r²SCAN is typically 20 to 30% too narrow, by our tests."], "caution": "Some of these results are doubtful; see the notes after them.", "values": {"powder_d_pm_per_V": null, "largest_d_with_pump_and_harmonic_polarised_alike_pm_per_V": null}, "structure": {"cell": {"a": 3.806, "c": 6.245}, "sites": [["Zn", "2b", "1/3", "2/3", 0], ["S", "2b", "1/3", "2/3", 0.3743]], "relaxed_in": "r²SCAN", "starting_structure": "a measured one from the Crystallography Open Database"}, "ground_state": {"method": "r²SCAN", "program": "dft", "energy_above_hull_meV_per_atom": 0, "magnetic_order": "none"}, "notes_on_the_results": {"notes": ["This run failed a check, so its figures are only in these notes, as calculated, and aren't given as values. The program's own bound on the numerical error of its third-order response, in r²SCAN, stayed over a quarter of the largest entry on the meshes that were tried.", "d = χ⁽²⁾/2 in pm/V, with x along a and z along c: d₃₃ = +11.3, d₃₁ = −4.33, and symmetry gives the rest.", "Kurtz and Perry's root mean square over orientations, as for a powder, is 5.38 pm/V. With the pump and its harmonic polarised alike, d reaches 11.3 pm/V, along c.", "The electrons' refractive index at low frequency is 2.312 for light polarised across c and 2.337 along it. Miller's ratio, the powder's d over the cube of the mean susceptibility of 4.38, is 0.064 pm/V.", "The k-points, the basis and the real-space grids leave an error of up to about 36% of the largest entry of χ⁽²⁾. That is the program's own bound, whose part from the k-points was 2 to 25 times the true error in our tests."]}, "run_times": {"this_property": ["r²SCAN DFPT Raman tensors and χ⁽²⁾ with their ground state, 2 runs (4 atoms): 2.1 min (320 k-points, 384-point k-mesh for the field's response in a reduced basis) and 2.3 min (144 k-points, 600-point k-mesh for the field's response in a reduced basis) on 16 vCPUs (AMD EPYC)."]}}